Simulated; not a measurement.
{"series": "The ions of M(CO)(CNMe), in the gas", "what_changes": "the central atom, M", "about": "These values are gathered from the members' own records, and the series may have further members that aren't given here. A pair of members is compared in the methods that have both. The methods disagree on it if two put it in opposite orders, each by more than any stated margin, and it's otherwise too close to tell if one is within that margin. Signs are counted likewise. A percentage is null where the mean size is within the margin. Agreement between methods doesn't show that they're right.", "quantities": [{"quantity": "the vertical ionisation energy, in eV", "methods_and_checks": ["Single points in PySCF, in a triple-zeta basis with diffuse functions (quadruple zeta for CCSD(T)), on ωB97X-D3(BJ) structures, with a shared spin–orbit shift and, unless the value is vertical, zero-point energy. A member may never have been made. The check that follows covers only the members that are marked as within it. On 24 measured vertical ionisation energies of transition metals' compounds (d⁰ and d¹⁰ halides and oxides, metallocenes and two carbonyls), ωB97M-V is off by a mean of 0.22 eV (2.3%), which passes the limit of 5% that was set beforehand, as do its trends."], "members": [{"member": "Mo(CO)(CNMe)", "note": "It's within the check. The quintet of Mo(CO)(CNMe) lies too close to its triplet to be sure of its spin.", "ωB97M-V": 6.35, "PBE0-D3(BJ)": 6.53, "r²SCAN-D4": 6.62, "B2GP-PLYP-D3(BJ)": 6.65, "CCSD(T)": 6.56}, {"member": "Ru(CO)(CNMe)", "note": "The methods disagree on the spin of Ru(CO)(CNMe): the triplet is lower in ωB97M-V, by up to 0.08 eV. The relaxed Ru(CO)(CNMe) is taken as the singlet in every method.", "ωB97M-V": 6.53, "PBE0-D3(BJ)": 6.64, "r²SCAN-D4": 6.74, "B2GP-PLYP-D3(BJ)": 7.0, "CCSD(T)": 6.85}, {"member": "Rh(CO)(CNMe)", "ωB97M-V": 6.83, "PBE0-D3(BJ)": 6.82, "r²SCAN-D4": 6.92, "B2GP-PLYP-D3(BJ)": 7.05, "CCSD(T)": 6.93}, {"member": "Ir(CO)(CNMe)", "ωB97M-V": 7.32, "PBE0-D3(BJ)": 7.38, "r²SCAN-D4": 7.49, "B2GP-PLYP-D3(BJ)": 7.57, "CCSD(T)": 7.5}, {"member": "Ni(CO)(CNMe)", "note": "ωB97M-V is 0.54 eV from CCSD(T) for this value, so the main value is unsure. CCSD(T) is unsure, since its triples move it by 0.93 eV for this value. Its own record has more doubts.", "ωB97M-V": 6.35, "PBE0-D3(BJ)": 6.48, "r²SCAN-D4": 7.0, "B2GP-PLYP-D3(BJ)": 7.92, "CCSD(T)": 6.9}], "agreement": {"margin": 0.05, "all methods": {"on_each_member's_sign": {"agree": 5, "disagree": 0}, "on_each_pair's_order": {"agree": 5, "disagree": 3, "too_close_to_tell": 2}}, "PBE0-D3(BJ) against ωB97M-V": {"on_each_member's_sign": {"agree": 5, "disagree": 0}, "on_each_pair's_order": {"agree": 9, "disagree": 0, "too_close_to_tell": 1}, "mean_difference": 0.094, "mean_absolute_difference_as_percent_of_the_mean_size": 1.5, "mean_absolute_difference_in_changes_between_members_as_percent_of_their_mean_size": 18.6}, "r²SCAN-D4 against ωB97M-V": {"on_each_member's_sign": {"agree": 5, "disagree": 0}, "on_each_pair's_order": {"agree": 7, "disagree": 2, "too_close_to_tell": 1}, "mean_difference": 0.278, "mean_absolute_difference_as_percent_of_the_mean_size": 4.2, "mean_absolute_difference_in_changes_between_members_as_percent_of_their_mean_size": 50.4}, "B2GP-PLYP-D3(BJ) against ωB97M-V": {"on_each_member's_sign": {"agree": 5, "disagree": 0}, "on_each_pair's_order": {"agree": 5, "disagree": 3, "too_close_to_tell": 2}, "mean_difference": 0.562, "mean_absolute_difference_as_percent_of_the_mean_size": 8.4, "mean_absolute_difference_in_changes_between_members_as_percent_of_their_mean_size": 120.7}, "CCSD(T) against ωB97M-V": {"on_each_member's_sign": {"agree": 5, "disagree": 0}, "on_each_pair's_order": {"agree": 7, "disagree": 0, "too_close_to_tell": 3}, "mean_difference": 0.272, "mean_absolute_difference_as_percent_of_the_mean_size": 4.1, "mean_absolute_difference_in_changes_between_members_as_percent_of_their_mean_size": 43.0}}}, {"quantity": "the adiabatic ionisation energy, in eV", "methods_and_checks": ["Single points in PySCF, in a triple-zeta basis with diffuse functions (quadruple zeta for CCSD(T)), on ωB97X-D3(BJ) structures, with a shared spin–orbit shift and, unless the value is vertical, zero-point energy. A member may never have been made. Each ion has the lowest form that any start reached. Other isomers weren't searched for, and may lie lower. The check that follows covers only the members that are marked as within it. On 23 measured adiabatic ionisation energies of transition metals' compounds (small oxides, carbonyls, Cp compounds and three monofluorides), ωB97M-V is off by a mean of 0.22 eV (2.9%), which passes the limit of 5% that was set beforehand, as do its trends."], "members": [{"member": "Mo(CO)(CNMe)", "note": "CCSD(T) is unsure, since its triples move it by 0.77 eV for this value. The quintet of Mo(CO)(CNMe) lies too close to its triplet to be sure of its spin.", "ωB97M-V": 5.39, "PBE0-D3(BJ)": 5.82, "r²SCAN-D4": 6.05, "B2GP-PLYP-D3(BJ)": 5.85, "CCSD(T)": 5.63}, {"member": "Ru(CO)(CNMe)", "note": "The methods disagree on the spin of Ru(CO)(CNMe): the triplet is lower in ωB97M-V, by up to 0.08 eV. The relaxed Ru(CO)(CNMe) is taken as the singlet in every method. ωB97M-V is 0.48 eV from CCSD(T) for this value, so the main value is unsure.", "ωB97M-V": 6.08, "PBE0-D3(BJ)": 6.34, "r²SCAN-D4": 6.55, "B2GP-PLYP-D3(BJ)": 6.76, "CCSD(T)": 6.57}, {"member": "Rh(CO)(CNMe)", "note": "The methods disagree on the spin of Rh(CO)(CNMe)⁺: the triplet is lower in ωB97M-V, by up to 0.06 eV. The relaxed Rh(CO)(CNMe)⁺ is taken as the singlet in every method.", "ωB97M-V": 6.85, "PBE0-D3(BJ)": 6.83, "r²SCAN-D4": 6.86, "B2GP-PLYP-D3(BJ)": 7.0, "CCSD(T)": 6.87}, {"member": "Ir(CO)(CNMe)", "note": "With the spin–orbit shift, which the relaxation lacks, the relaxed Ir(CO)(CNMe)⁺ is 0.16 eV higher than at the neutral's structure, so it may not be the lowest form. The triplet of Ir(CO)(CNMe)⁺ lies too close to its singlet to be sure of its spin.", "ωB97M-V": 7.51, "PBE0-D3(BJ)": 7.46, "r²SCAN-D4": 7.52, "B2GP-PLYP-D3(BJ)": 7.54, "CCSD(T)": 7.47}, {"member": "Ni(CO)(CNMe)", "note": "ωB97M-V is 0.69 eV from CCSD(T) for this value, so the main value is unsure. CCSD(T) is unsure, since its triples move it by 1.08 eV for this value. Its own record has more doubts.", "ωB97M-V": 6.12, "PBE0-D3(BJ)": 6.35, "r²SCAN-D4": 7.03, "B2GP-PLYP-D3(BJ)": 7.84, "CCSD(T)": 6.81}], "agreement": {"margin": 0.05, "all methods": {"on_each_member's_sign": {"agree": 5, "disagree": 0}, "on_each_pair's_order": {"agree": 7, "disagree": 2, "too_close_to_tell": 1}}, "PBE0-D3(BJ) against ωB97M-V": {"on_each_member's_sign": {"agree": 5, "disagree": 0}, "on_each_pair's_order": {"agree": 9, "disagree": 0, "too_close_to_tell": 1}, "mean_difference": 0.17, "mean_absolute_difference_as_percent_of_the_mean_size": 3.1, "mean_absolute_difference_in_changes_between_members_as_percent_of_their_mean_size": 24.8}, "r²SCAN-D4 against ωB97M-V": {"on_each_member's_sign": {"agree": 5, "disagree": 0}, "on_each_pair's_order": {"agree": 8, "disagree": 1, "too_close_to_tell": 1}, "mean_difference": 0.412, "mean_absolute_difference_as_percent_of_the_mean_size": 6.4, "mean_absolute_difference_in_changes_between_members_as_percent_of_their_mean_size": 48.9}, "B2GP-PLYP-D3(BJ) against ωB97M-V": {"on_each_member's_sign": {"agree": 5, "disagree": 0}, "on_each_pair's_order": {"agree": 7, "disagree": 2, "too_close_to_tell": 1}, "mean_difference": 0.608, "mean_absolute_difference_as_percent_of_the_mean_size": 9.5, "mean_absolute_difference_in_changes_between_members_as_percent_of_their_mean_size": 78.0}, "CCSD(T) against ωB97M-V": {"on_each_member's_sign": {"agree": 5, "disagree": 0}, "on_each_pair's_order": {"agree": 9, "disagree": 0, "too_close_to_tell": 1}, "mean_difference": 0.28, "mean_absolute_difference_as_percent_of_the_mean_size": 4.6, "mean_absolute_difference_in_changes_between_members_as_percent_of_their_mean_size": 38.5}}}, {"quantity": "the adiabatic electron affinity, in eV", "methods_and_checks": ["Single points in PySCF, in a triple-zeta basis with diffuse functions (quadruple zeta for CCSD(T)), on ωB97X-D3(BJ) structures, with a shared spin–orbit shift and, unless the value is vertical, zero-point energy. A member may never have been made. Each ion has the lowest form that any start reached. Other isomers weren't searched for, and may lie lower. The check that follows covers only the members that are marked as within it. On 36 measured adiabatic electron affinities of transition metals' compounds (mostly oxides and carbonyls, with only two halides), ωB97M-V is off by a mean of 0.20 eV (9.8%), which passes the limit of 12% that was set beforehand, as do its trends."], "members": [{"member": "Mo(CO)(CNMe)", "note": "ωB97M-V is 0.41 eV from CCSD(T) for this value, so the main value is unsure. The quintet of Mo(CO)(CNMe) lies too close to its triplet to be sure of its spin. Its own record has more doubts.", "ωB97M-V": 0.9, "PBE0-D3(BJ)": 1.07, "r²SCAN-D4": 1.21, "B2GP-PLYP-D3(BJ)": 1.12, "CCSD(T)": 1.31}, {"member": "Ru(CO)(CNMe)", "note": "The methods disagree on the spin of Ru(CO)(CNMe): the triplet is lower in ωB97M-V, by up to 0.08 eV. The relaxed Ru(CO)(CNMe) is taken as the singlet in every method.", "ωB97M-V": 0.77, "PBE0-D3(BJ)": 0.93, "r²SCAN-D4": 1.12, "B2GP-PLYP-D3(BJ)": 1.15, "CCSD(T)": 1.04}, {"member": "Rh(CO)(CNMe)", "note": "ωB97M-V is 0.57 eV from CCSD(T) for this value, so the main value is unsure. CCSD(T) is unsure, since its triples move it by 0.68 eV for this value.", "ωB97M-V": 1.02, "PBE0-D3(BJ)": 1.42, "r²SCAN-D4": 1.81, "B2GP-PLYP-D3(BJ)": 1.88, "CCSD(T)": 1.59}, {"member": "Ir(CO)(CNMe)", "note": "ωB97M-V is 0.56 eV from CCSD(T) for this value, so the main value is unsure.", "ωB97M-V": 1.05, "PBE0-D3(BJ)": 1.46, "r²SCAN-D4": 1.73, "B2GP-PLYP-D3(BJ)": 1.79, "CCSD(T)": 1.61}, {"member": "Ni(CO)(CNMe)", "note": "In the reference determinant of CCSD(T), Ni(CO)(CNMe)⁻ is a mixture of spins (⟨S²⟩ is 1.22, against 0.75 for a pure doublet), which makes CCSD(T) and B2GP-PLYP-D3(BJ) less sure.", "ωB97M-V": 0.28, "PBE0-D3(BJ)": 0.47, "r²SCAN-D4": 0.66, "B2GP-PLYP-D3(BJ)": -0.21, "CCSD(T)": 0.14}], "agreement": {"margin": 0.05, "all methods": {"on_each_member's_sign": {"agree": 4, "disagree": 1}, "on_each_pair's_order": {"agree": 8, "disagree": 0, "too_close_to_tell": 2}}, "PBE0-D3(BJ) against ωB97M-V": {"on_each_member's_sign": {"agree": 5, "disagree": 0}, "on_each_pair's_order": {"agree": 9, "disagree": 0, "too_close_to_tell": 1}, "mean_difference": 0.266, "mean_absolute_difference_as_percent_of_the_mean_size": 33.1, "mean_absolute_difference_in_changes_between_members_as_percent_of_their_mean_size": 40.8}, "r²SCAN-D4 against ωB97M-V": {"on_each_member's_sign": {"agree": 5, "disagree": 0}, "on_each_pair's_order": {"agree": 9, "disagree": 0, "too_close_to_tell": 1}, "mean_difference": 0.502, "mean_absolute_difference_as_percent_of_the_mean_size": 62.4, "mean_absolute_difference_in_changes_between_members_as_percent_of_their_mean_size": 72.1}, "B2GP-PLYP-D3(BJ) against ωB97M-V": {"on_each_member's_sign": {"agree": 4, "disagree": 1}, "on_each_pair's_order": {"agree": 8, "disagree": 0, "too_close_to_tell": 2}, "mean_difference": 0.342, "mean_absolute_difference_as_percent_of_the_mean_size": 66.9, "mean_absolute_difference_in_changes_between_members_as_percent_of_their_mean_size": 179.9}, "CCSD(T) against ωB97M-V": {"on_each_member's_sign": {"agree": 5, "disagree": 0}, "on_each_pair's_order": {"agree": 9, "disagree": 0, "too_close_to_tell": 1}, "mean_difference": 0.334, "mean_absolute_difference_as_percent_of_the_mean_size": 48.5, "mean_absolute_difference_in_changes_between_members_as_percent_of_their_mean_size": 95.5}}}, {"quantity": "the peak of the total cross section for ionisation by electrons, in Å²", "methods_and_checks": ["The binary-encounter-Bethe (BEB) model, on PySCF's Hartree–Fock orbitals with its threshold moved to DFT's ionisation energy, or on G₀W₀'s levels from ωB97X-D3(BJ). Both have core potentials beyond Ne. On 1 measured peak cross section of a transition metal's compound, BEB on Hartree–Fock's levels is off by 0.30 Å² (2.0%), but that is too few to judge."], "members": [{"member": "Mo(CO)(CNMe)", "note": "The quintet of Mo(CO)(CNMe) lies too close to its triplet to be sure of its spin.", "BEB on Hartree–Fock's levels": 15.6, "BEB on G₀W₀'s levels": 18.7}, {"member": "Ru(CO)(CNMe)", "note": "The methods disagree on the spin of Ru(CO)(CNMe): the triplet is lower in ωB97M-V, by up to 0.08 eV. The relaxed Ru(CO)(CNMe) is taken as the singlet in every method.", "BEB on Hartree–Fock's levels": 16.1, "BEB on G₀W₀'s levels": 18.6}, {"member": "Rh(CO)(CNMe)", "BEB on Hartree–Fock's levels": 14.6, "BEB on G₀W₀'s levels": 17.7}, {"member": "Ir(CO)(CNMe)", "BEB on Hartree–Fock's levels": 15.3, "BEB on G₀W₀'s levels": 18.3}, {"member": "Ni(CO)(CNMe)", "BEB on Hartree–Fock's levels": 12.4, "BEB on G₀W₀'s levels": 15.6}], "agreement": {"BEB on G₀W₀'s levels against BEB on Hartree–Fock's levels": {"on_each_member's_sign": {"agree": 5, "disagree": 0}, "on_each_pair's_order": {"agree": 9, "disagree": 1}, "mean_difference": 2.98, "mean_absolute_difference_as_percent_of_the_mean_size": 20.1, "mean_absolute_difference_in_changes_between_members_as_percent_of_their_mean_size": 17.9}}}, {"quantity": "the mean static electronic polarisability, in Å³", "methods_and_checks": ["ωB97M-V without its VV10 term, in PySCF, with all electrons in x2c-TZVPPall and diffuse functions. The polarisability is the electronic part alone, from the dipole in small static fields. The check that follows covers only the members that are marked as within it. On 16 measured polarisabilities (of hydrides, halides, three metallocenes and OsO4), ωB97M-V is off by a mean of 0.31 Å³ (3.6%), which passes the limit of 6% that was set beforehand, as do its trends."], "members": [{"member": "Mo(CO)(CNMe)", "note": "The quintet of Mo(CO)(CNMe) lies too close to its triplet to be sure of its spin.", "ωB97M-V": 16.6}, {"member": "Ru(CO)(CNMe)", "note": "The methods disagree on the spin of Ru(CO)(CNMe): the triplet is lower in ωB97M-V, by up to 0.08 eV. The relaxed Ru(CO)(CNMe) is taken as the singlet in every method.", "ωB97M-V": 14.6}, {"member": "Rh(CO)(CNMe)", "ωB97M-V": 14.7}, {"member": "Ir(CO)(CNMe)", "ωB97M-V": 15.1}, {"member": "Ni(CO)(CNMe)", "ωB97M-V": 13.4}]}]}